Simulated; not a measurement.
{"formula": "LaIrGa2", "space_group": "P2_1/m", "property": "plasma frequency and Fermi velocity", "method": {"name": "r²SCAN", "program": "The DFT code and BoltzTraP2 26.3.1", "known_error": "In our tests on 28 metals, its plasma frequencies missed the measured ones by 13% in the median and were mostly too high, most of all in the magnets Fe and FeSn, at 1.7 and 2.6 times the measured."}, "notes": ["BoltzTraP2 interpolated the bands from 970 irreducible k-points. The sums over the Fermi surface are at 300 K, without spin–orbit coupling. The plasma frequency is Drude's, unscreened. All electrons are taken to have one mean free path λ, which isn't calculated. Correlations that make electrons heavier are left out."], "structure": {"cell": {"a": 4.265, "b": 7.115, "c": 5.647, "beta": 108.66}, "sites": [["La", "2e", 0.0603, 0.25, 0.1326], ["Ir", "2e", 0.8106, 0.25, 0.5803], ["Ga", "4f", 0.3569, 0.0567, 0.6852]], "relaxed_in": "r²SCAN", "starting_structure": "a calculated one from the Alexandria database"}, "values": {"plasma_frequency_eV": 3.34, "rms_fermi_velocity_1e5_m_per_s": 3.85, "resistivity_times_mean_free_path_1e-16_ohm_m2": 18.8, "lowest_plasma_frequency_eV": 2.95, "highest_plasma_frequency_eV": 3.8, "resistivity_times_mean_free_path_along_best_axis_1e-16_ohm_m2": 15.6, "resistivity_times_mean_free_path_along_worst_axis_1e-16_ohm_m2": 23.0}, "ground_state": {"method": "r²SCAN", "program": "dft", "energy_above_hull_meV_per_atom": 44, "magnetic_order": "none"}, "notes_on_the_results": {"notes": ["The plasma frequency is 3.80 eV at 8° from a, 3.22 along b and 2.95 at 8° from the normal to the ab plane, with a root mean square of 3.34. On their own k-mesh, these sums have 0.58 states per eV and atom at the Fermi level.", "The resistivity times λ is 15.6 × 10⁻¹⁶ Ω m² at 16° from a, 19.3 along b and 23.0 at 16° from the normal to the ab plane, with a harmonic mean of 18.8."]}, "run_times": {"this_property": ["r²SCAN single point with band energies, 5 runs (8 atoms, 280 k-points): from 11 s (bands at 138 k-points) to 21 s (bands at 970 k-points) on 16 vCPUs (AMD EPYC), summing to 79 s.", "BoltzTraP2, band interpolation and Boltzmann transport, 3 runs (8 atoms, 5 bands): from 4 s (138 irreducible k-points) to 5 s (970 irreducible k-points) on 4 vCPUs (AMD EPYC), summing to 13 s.", "Together these used 22 vCPU-minutes."]}}